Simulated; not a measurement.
{"formula": "ZnBeTe2", "space_group": "Pmn2_1", "property": "point defect", "of": {"defect": "Al on Be's site"}, "method": {"name": "HSE06 supercell at one k-point, with the atoms held where r²SCAN+rVV10 left them after a search in PBEsol, and corrected for its size", "program": "VASP 6.6.1, with our DFT code for the band gap and the permittivities, and pydefect 0.10.1 for the correction"}, "notes": ["Charges from +1 to −1 were calculated, in a supercell of 48 atoms whose images lie 10.2 Å apart. There, at one mean-value k-point, away from Γ, VASP relaxed twelve defect structures with PBEsol, and then, with r²SCAN+rVV10, the best at each charge that the defect held. A relaxation stops, often at its first step in the second functional, once it is predicted to gain under 4 meV more in the first or 8 meV in the second, and that gain is counted. One that runs out of steps may have up to 50 meV left. The size correction (after Kumagai and Oba) uses a static permittivity of 9.2 to 9.4 by axis.", "Only the nearest neighbours are listed, so longer bonds may be left out.", "The remaining notes are on the crystal's structure and ground state.", "The gap in r²SCAN+rVV10 is typically 20 to 30% too narrow, by our tests.", "With spin–orbit coupling a gap in r²SCAN+rVV10 is usually too narrow, so it needn't be nearer the real one than the gap without."], "caution": "Some of these results are doubtful; see the notes after them.", "values": {"host_band_gap_eV": 2.63, "stable_charges": [1, -1], "transition_levels": [{"charges": "+1/-1", "above_valence_band_eV": 2.25, "below_conduction_band_eV": 0.37}]}, "structure": {"cell": {"a": 4.134, "b": 8.298, "c": 5.859}, "sites": [["Zn", "2a", 0, 0.1342, 0], ["Be", "2a", 0, 0.6169, 0.0014], ["Te", "2a", 0, 0.3887, 0.2672], ["Te", "2a", 0, 0.8625, 0.229]], "relaxed_in": "r²SCAN+rVV10", "starting_structure": "a calculated one from the Alexandria database"}, "ground_state": {"method": "r²SCAN+rVV10", "program": "our DFT code", "energy_above_hull_meV_per_atom": 13, "magnetic_order": "none"}, "notes_on_the_results": {"notes": ["VASP then ran HSE06 on four of the defect's structures and on the perfect cell, with the atoms held. Those are the states that were stable in r²SCAN or might become so, and the hybrid hasn't tested any other charge. The valence-band top is the perfect cell's highest level, moved by r²SCAN's step from its k-point to the true top, and the gap of 2.6 eV is HSE06's by our DFT code. These values leave out spin–orbit coupling, which narrows the ground state's gap by 0.25 eV.", "As the Fermi level rises through the gap, the defect's charge goes from +1 to −1. (+1/−1) lies 2.25 eV above the valence-band top and 0.37 eV below the conduction-band bottom. It takes more than one electron at once (negative U), and there the charge 0 lies 0.19 eV higher.", "Counting from the valence-band top, the study from r²SCAN+rVV10's energies, in the same gap, has (+1/−1) at 2.21 eV.", "At a charge of +1, it has 4 Te at 2.58 to 2.61 Å, where Be had 4 Te at 2.44 to 2.48 Å. At a charge of −1, it has 3 Zn at 2.68 to 3.14 Å and 3 Te at 2.69 to 2.77 Å, where Be had 4 Te at 2.44 to 2.48 Å (of which 1 Te is now 4.20 Å away), and lies 1.8 Å off the site.", "HSE06 often makes so wide a gap too narrow, by a few tenths of an eV or, in the widest, by over 2 eV, so levels may lie further from one edge or both than is given, and one just inside the true gap may be missed."], "on_the_method": {"known_error": "Twenty donors' levels were 0.13 eV from measured ones on average, but the eight deeper than 0.1 eV were 0.3 off and the worst 1.2."}}, "run_times": {"this_property": ["Our DFT code, r²SCAN single point, 2 runs (8 atoms): 7 s (48 k-points) and 15 s (210 k-points) on 4 vCPUs (AMD EPYC).", "Our DFT code, r²SCAN single point with band energies, 2 runs (8 atoms, 48 k-points): 13 s (bands at 18 k-points) and 26 s (bands at 87 k-points) on 4 vCPUs (AMD EPYC).", "Our DFT code, HSE06 single point with band energies (8 atoms, 64 k-points, bands at 1 k-point): 46 s on 16 vCPUs (Intel Xeon).", "Our DFT code, r²SCAN single point with band energies (8 atoms, 108 k-points, bands at 4 k-points): 11 s on 4 vCPUs (Intel Xeon).", "Our DFT code, r²SCAN DFPT Γ-point phonons, permittivity and Born charges with their ground state (8 atoms, 80 k-points, 350-point k-mesh for the density and further k-points of its own for the field's response): 74 s on 16 vCPUs (Intel Xeon).", "pydefect, finite-size charge corrections, 16 runs: 1 to 3 s each on 4 vCPUs (AMD EPYC), summing to 34 s.", "Its runs, timed or not, include those on the perfect crystal, and the semilocal search for the defect's structures."]}}